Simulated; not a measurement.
{"formula": "BaWO4", "space_group": "P2_1/c", "property": "point defect", "of": {"defect": "Ta on W's site", "site": ["W", "4e", 0.0112, 0.1563, 0.4186]}, "method": {"name": "HSE06 supercell at one k-point, with the atoms held where r²SCAN left them after a search in PBEsol, and corrected for its size", "program": "VASP 6.6.1, with our DFT code for the band gap and the permittivities, and pydefect 0.10.1 for the correction", "known_error": "Only two deep acceptors' levels were checked, which were 0.06 and 0.13 eV deeper than measured."}, "notes": ["Where Ta has a partly filled d or f shell, its levels are less sure, since its structures and spins come from semilocal functionals, and a hybrid too can misplace such a shell.", "This Ta has no valence electron left to give once the defect's charge is −1, so at +1 the further holes are on the host's atoms. Only the nearest neighbours are listed, so longer bonds may be left out.", "Spin–orbit coupling is left out, though it is strong in the 5d shell of Ta, so any level or spin that involves that shell is less sure.", "The remaining notes are on the crystal's structure and ground state.", "A real form can lie above another if it is made at high pressure or temperature. DFT can also misrank two forms, as r²SCAN puts rutile above anatase, and hcp Co above bcc.", "In a wide-gap oxide of Ti, V, Nb, Ta, Mo or W, the gap in r²SCAN is typically 0 to 15% below the measured edge of absorption, by our tests."], "caution": "Some of these results are doubtful; see the notes after them.", "structure": {"cell": {"a": 7.513, "b": 7.168, "c": 14.758, "beta": 116.23}, "sites": [["Ba", "4e", -0.0002, 0.1539, 0.1574], ["Ba", "4e", 0.4969, 0.5633, 0.8536], ["W", "4e", 0.0112, 0.1563, 0.4186], ["W", "4e", 0.4269, 0.5546, 0.5838], ["O", "4e", 0.1237, 0.0736, 0.5746], ["O", "4e", 0.1437, 0.7515, 0.7056], ["O", "4e", 0.1606, 0.1358, 0.974], ["O", "4e", 0.1779, 0.0232, 0.3875], ["O", "4e", 0.2235, 0.7264, 0.5465], ["O", "4e", 0.3797, 0.0856, 0.1718], ["O", "4e", 0.374, 0.1885, 0.83], ["O", "4e", 0.4223, 0.635, 0.4464]], "relaxed_in": "r²SCAN", "starting_structure": "a calculated one from the Materials Project"}, "values": {"host_band_gap_eV": 5.13, "stable_charges": [2, 1, -1], "transition_levels": [{"charges": "+2/+1", "above_valence_band_eV": 0.88, "below_conduction_band_eV": 4.25}, {"charges": "+1/-1", "above_valence_band_eV": 1.4, "below_conduction_band_eV": 3.73}]}, "ground_state": {"method": "r²SCAN", "program": "our DFT code", "energy_above_hull_meV_per_atom": 35, "magnetic_order": "none"}, "notes_on_the_results": {"notes": ["Charges from +3 to −1 were calculated, in a supercell of 96 atoms whose images lie 10.4 Å apart. There, at one mean-value k-point, away from Γ, VASP relaxed 17 defect structures with PBEsol, and then, with r²SCAN, the best at each charge that the defect held. A relaxation stops, often at its first step in the second functional, once it is predicted to gain under 4 meV more in the first or 8 meV in the second, and that gain is counted. One that runs out of steps may have up to 50 meV left. The size correction (after Kumagai and Oba) uses a static permittivity of 13.5 to 18.4 by axis. Of two sites it is on the one that is lowest at a charge of −1, by 0.05 eV in PBEsol. Its other charges were started only there, and on another site its levels may differ.", "VASP then ran HSE06 on four of the defect's structures and on the perfect cell, with the atoms held. Those are the states that were stable in r²SCAN or might become so, with any other spin that lay lowest in PBEsol but that neither of the two could hold, and the hybrid hasn't tested any other charge. The valence-band top is the perfect cell's highest level, moved by r²SCAN's step from its k-point to the true top, and the gap of 5.1 eV is HSE06's by our DFT code. These values leave out spin–orbit coupling, which narrows the ground state's gap by 0.06 eV.", "As the Fermi level rises through the gap, the defect's charge goes from +2 to +1, then −1. (+2/+1) lies 0.88 eV above the valence-band top and 4.25 eV below the conduction-band bottom. (+1/−1) lies 1.40 eV above the valence-band top and 3.73 eV below the conduction-band bottom. It takes more than one electron at once (negative U), and there the charge 0 lies 0.22 eV higher.", "Counting from the valence-band top, the study from r²SCAN's energies, in the same gap, has (+2/+1) at 0.84 eV; (+1/−1) at 1.26 eV.", "At a charge of −1, it has 6 O at 1.86 to 2.23 Å, where W had 6 O at 1.79 to 2.21 Å. At a charge of +1, it has 6 O at 1.86 to 2.04 Å, where W had 5 O at 1.79 to 2.15 Å, and lies 0.4 Å off the site, and 2 O atoms have moved 0.7 to 0.8 Å off their sites, and two O have formed a bond of 1.53 Å. At a charge of +2, with one unpaired electron and 93% of the atoms' spin on two O, it has 6 O at 1.85 to 2.20 Å, where W had 5 O at 1.79 to 2.15 Å, and lies 0.6 Å off the site, and 2 O atoms have moved 0.7 to 0.9 Å off their sites, and two O have formed a bond of 1.37 Å.", "At a charge of +2, HSE06 leaves a force of 1.2 eV/Å, net of any in the perfect cell, on an atom, so that state might gain up to some tenths of an eV by relaxing.", "In the study in r²SCAN, the last hole at a charge of +2 is bound hardly more deeply, if at all, than one that traps itself in the perfect crystal, which gains 0.72 eV with its self-interaction avoided. So it may belong or pass to the host, and that charge may not be stable. In such a compound of W, HSE06's gap may be too wide as well as too narrow, and the levels' depths err with it.", "The remaining notes are on the crystal's structure and ground state.", "The crystal lies 35 meV per atom above another structure of this formula, one from the Materials Project in space group I4_1/a."]}, "run_times": {"this_property": ["Our DFT code, r²SCAN single point (48 atoms, 18 k-points): 12 s on 16 vCPUs (AMD EPYC).", "Our DFT code, HSE06 single point with band energies (48 atoms, 8 k-points, bands at 1 k-point): 2.3 min on 32 vCPUs (AMD EPYC).", "Our DFT code, r²SCAN single point with band energies (48 atoms, 32 k-points, bands at 4 k-points): 16 s on 16 vCPUs (AMD EPYC).", "Our DFT code, r²SCAN DFPT Γ-point phonons, permittivity and Born charges with their ground state (48 atoms, 18 k-points, further k-points of its own for the field's response): 4.6 min on 16 vCPUs (AMD EPYC).", "pydefect, finite-size charge corrections, 21 runs: 2 to 5 s each on 4 vCPUs, summing to 59 s.", "Its runs, timed or not, include those on the perfect crystal, and the semilocal search for the defect's structures."]}}